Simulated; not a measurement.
{"material": "amorphous SiO₂/largely crystalline HfO₂ with an oxide layer of 75% Sm and 25% Ta", "family": "dipole layers between amorphous silica and largely crystalline hafnia", "design": {"dopant": "Sm", "codopant": "Ta", "share": 25}, "added_cations_1e14_per_cm2": {"Sm": 5.44, "Ta": 1.81}, "method": "Learned potentials made this structure. NEP89 quenched the two films, and PET-MAD relaxed them, and then, with every mass set to 25 u, melted the middle of the stack at 5000 K, held it at 3200 K for 4.5 ps, cooled it to 1400 K in 9 ps and then to 100 K, and relaxed it. r²SCAN in our DFT code at 500 eV (PAW, Γ point, dipole correction) then relaxed it for up to 12 steps, towards 0.12 eV/Å. Atoms tagged 0 stayed where the potentials put them, and those tagged 2 moved as one body. The undoped stacks' and crystalline oxides' values were calculated beforehand in our DFT code, with the same PAW files. A threshold shift is the vacuum step of a blank, which is the same stack with a layer of HfO₂, less this stack's. The learned potential is poor for open 4f shells, so it melted Y in place of Sm, and only the DFT relaxation tells the two apart. There Sm is trivalent, with its 4f electrons held in the core, so their levels are left out of the gap.", "check_against_measurements": "This method missed its check: for six elements, differences between mean shifts were 0.32 V off, where 0.25 was allowed and predicting no change gives 0.44. That supports a large change's direction, and not its size. The other quantities are unchecked. No measured shift was compared for Sm.", "limits": "There is no silicon channel, gate metal or fixed charge, and the layer was put at the interface by hand. The potentials have no explicit long-range electrostatics. PET-MAD's energies favour large dipoles more than r²SCAN's do, so it probably exaggerates differences between layers. The slab's free faces can set its gap. The melt's height is fixed by an assumed volume for each oxide, which the added thickness mostly repeats.", "note": "This is one small glass. Its step scatters from glass to glass by 0.6 to 1.2 V, depending on the layer, so only the mean of many is a prediction. A state's shares are as our DFT code divides it among the atoms, and another division would give other shares.", "caution": "Some of these results are doubtful; see the notes after them.", "zero_of_the_shifts": "The blank only adds HfO₂ to HfO₂, which should shift nothing, yet its vacuum step lies 0.26 ± 0.05 V from that of the stack with no layer, for an unknown cause. So the zero of these shifts is unsure by about that much, and those from the blank were mostly more negative than the measured ones.", "threshold_shift_of_all_cells_V": {"mean": -0.351, "standard_error": 0.07, "cells": 128, "mean_from_the_stack_with_no_layer": -0.087}, "r2SCAN": {"vacuum_step_hafnia_less_silica_eV": -1.666, "slab_gap_eV": 3.981, "highest_filled_state_shares": {"Si": 0.04, "O": 0.95, "Hf": 0.0, "Sm": 0.02, "Ta": 0.0}, "lowest_empty_state_shares": {"Si": 0.0, "O": 0.34, "Hf": 0.15, "Sm": 0.01, "Ta": 0.5}, "threshold_shift_V": 0.247, "largest_force_left_eV_per_angstrom": 0.101, "dopants": {"Sm": {"effective_coordination_number": 5.33, "oxygen_bond_angstrom": 2.331, "share_of_its_oxygens_on_Si": 0.69, "share_of_its_oxygens_on_Hf": 0.31}, "Ta": {"effective_coordination_number": 5.57, "oxygen_bond_angstrom": 1.967, "share_of_its_oxygens_on_Si": 0.5, "share_of_its_oxygens_on_Hf": 0.42}}, "Si_O_Si_bridges": 38, "oxygens_on_one_Si": 20, "O_O_bonds": 0}, "structure_from_the_learned_potentials": {"cell_angstrom": [10.5, 10.5, 30.0], "elements": "Si O O Si Si Si Si O O Si Si O Si O O O O O O Si O O Si O O O O Si O Si O Si O O O O O O Si O O O Si O Si O Si Si O Si O Si Si O O Si O O O O O O O Si O Si O O O O O O O O O Hf Hf Hf O O O Hf O Hf O Hf O Hf Hf Hf O O O Hf O O Hf Hf O O Hf Hf O O O Hf O O Hf O O Hf O O O O O Hf Hf O O Hf O O Hf O O Hf Hf O O O O O O O O O O O Hf O O O O O Sm Ta O O O Sm O O Sm Sm O Sm O Sm Ta O O O O O", "tags": "0001100000110101011101100110010111110111010011111000110111100100101010101212122222122221221121121121212111221112112121221122122221112112112111221111111111111111111111", "positions_angstrom": [[0.76, 0.581, 6.177], [4.452, 4.374, 8.342], [8.65, 3.185, 7.066], [4.42, 3.766, 12.304], [9.279, 4.67, 10.811], [4.683, 7.5, 6.876], [5.706, 1.906, 6.269], [0.191, 9.733, 6.883], [2.17, 0.05, 5.524], [8.631, 1.666, 6.476], [7.444, 7.003, 10.954], [4.419, 7.22, 10.773], [9.533, 9.768, 8.026], [6.536, 8.115, 17.12], [4.379, 6.017, 6.263], [10.432, 4.271, 11.899], [1.183, 1.844, 7.102], [1.244, 1.428, 10.78], [8.042, 3.651, 11.17], [7.02, 0.639, 15.472], [5.341, 3.475, 6.004], [5.482, 9.99, 9.668], [5.83, 8.212, 15.702], [3.704, 10.429, 7.779], [3.813, 7.754, 8.232], [5.309, 9.398, 12.482], [0.811, 3.481, 14.343], [9.352, 4.511, 7.669], [2.787, 3.875, 6.366], [10.084, 4.065, 13.503], [4.206, 8.718, 5.886], [5.744, 3.239, 16.181], [10.131, 10.113, 9.522], [4.266, 7.649, 15.833], [5.215, 4.589, 17.049], [6.692, 0.785, 11.395], [7.197, 1.58, 5.726], [7.399, 8.646, 11.071], [3.21, 4.442, 9.403], [6.563, 6.308, 12.092], [8.646, 0.603, 7.719], [3.891, 4.143, 10.825], [1.56, 3.396, 7.313], [2.054, 3.38, 8.858], [3.265, 7.348, 9.699], [8.912, 6.25, 11.056], [2.049, 9.051, 11.798], [2.819, 1.383, 11.144], [2.171, 8.44, 10.289], [7.62, 7.162, 8.025], [9.89, 1.242, 5.483], [4.726, 0.668, 8.809], [6.185, 9.752, 11.153], [3.488, 2.308, 12.407], [8.622, 8.436, 8.022], [10.467, 0.359, 10.934], [7.006, 6.71, 9.431], [3.824, 1.505, 9.893], [8.834, 2.938, 13.639], [9.582, 4.357, 9.266], [0.354, 4.46, 7.034], [0.539, 9.697, 11.973], [4.675, 0.869, 5.549], [4.265, 4.461, 6.718], [9.246, 1.132, 11.653], [3.661, 10.243, 6.154], [2.512, 5.903, 9.469], [8.454, 5.859, 7.44], [2.56, 8.159, 13.0], [5.608, 1.663, 7.886], [5.959, 3.269, 12.539], [6.298, 7.531, 7.138], [2.451, 5.108, 20.304], [6.603, 1.508, 24.514], [7.419, 10.044, 19.258], [5.165, 1.507, 22.989], [6.22, 1.481, 19.295], [10.421, 5.002, 22.984], [6.278, 10.256, 22.702], [9.048, 5.001, 24.453], [3.752, 6.762, 22.509], [10.415, 1.507, 22.986], [9.346, 1.667, 18.734], [5.163, 8.508, 22.994], [3.75, 10.26, 22.506], [7.751, 10.256, 24.086], [9.01, 3.247, 22.501], [8.999, 10.472, 20.402], [7.753, 6.755, 24.087], [7.754, 3.252, 24.084], [7.634, 1.648, 20.706], [2.346, 8.487, 20.366], [3.792, 8.512, 24.466], [8.939, 3.237, 20.198], [10.282, 4.936, 20.762], [9.004, 6.757, 22.502], [3.557, 10.235, 20.316], [6.159, 8.54, 18.994], [1.351, 8.507, 24.514], [9.847, 4.208, 18.283], [2.501, 6.757, 24.091], [3.37, 3.194, 20.406], [6.286, 3.255, 22.693], [7.349, 6.968, 19.442], [0.02, 6.976, 18.948], [1.079, 5.093, 18.71], [1.037, 3.255, 22.694], [6.609, 5.003, 24.514], [0.932, 1.323, 18.938], [4.889, 3.154, 19.125], [2.408, 1.389, 20.517], [2.502, 3.255, 24.088], [7.73, 4.848, 20.586], [4.484, 2.675, 15.348], [1.03, 6.757, 22.7], [4.956, 8.449, 20.766], [1.028, 10.258, 22.7], [9.065, 6.622, 20.409], [2.498, 10.258, 24.09], [9.044, 8.507, 24.457], [2.224, 4.896, 16.888], [3.544, 6.811, 20.391], [3.794, 1.507, 24.463], [3.759, 3.253, 22.505], [6.204, 4.927, 19.295], [6.278, 6.758, 22.703], [1.357, 5.004, 24.514], [10.415, 8.508, 22.986], [5.17, 5.004, 22.99], [10.394, 9.892, 19.013], [6.715, 1.264, 14.014], [9.594, 8.518, 20.938], [9.0, 10.258, 22.5], [4.945, 5.084, 20.866], [1.857, 3.151, 18.892], [6.604, 8.506, 24.517], [10.326, 1.565, 20.862], [8.594, 0.523, 15.79], [1.351, 1.51, 24.515], [4.921, 1.389, 20.877], [3.806, 6.114, 17.038], [2.47, 6.941, 18.378], [3.797, 5.006, 24.459], [9.044, 1.502, 24.459], [4.958, 10.303, 18.835], [4.871, 6.594, 18.756], [0.534, 10.472, 15.44], [7.661, 2.147, 12.288], [5.906, 9.871, 15.394], [6.434, 1.692, 16.741], [7.34, 3.271, 18.644], [4.353, 0.557, 13.766], [0.666, 1.655, 16.823], [3.005, 10.444, 11.894], [8.892, 2.728, 16.893], [2.261, 2.86, 15.703], [9.353, 5.376, 14.093], [7.259, 5.282, 13.9], [7.132, 3.833, 15.614], [4.546, 7.166, 12.858], [1.194, 8.579, 18.512], [2.295, 10.265, 18.559], [6.409, 7.263, 14.554], [2.416, 0.739, 14.828], [0.972, 8.764, 16.695], [4.204, 4.966, 13.347]]}, "structure_after_r2SCAN": {"cell_angstrom": [10.5, 10.5, 30.0], "elements": "Si O O Si Si Si Si O O Si Si O Si O O O O O O Si O O Si O O O O Si O Si O Si O O O O O O Si O O O Si O Si O Si Si O Si O Si Si O O Si O O O O O O O Si O Si O O O O O O O O O Hf Hf Hf O O O Hf O Hf O Hf O Hf Hf Hf O O O Hf O O Hf Hf O O Hf Hf O O O Hf O O Hf O O Hf O O O O O Hf Hf O O Hf O O Hf O O Hf Hf O O O O O O O O O O O Hf O O O O O Sm Ta O O O Sm O O Sm Sm O Sm O Sm Ta O O O O O", "tags": "0001100000110101011101100110010111110111010011111000110111100100101010101212122222122221221121121121212111221112112121221122122221112112112111221111111111111111111111", "positions_angstrom": [[0.76, 0.581, 6.177], [4.452, 4.374, 8.342], [8.65, 3.185, 7.066], [4.377, 3.641, 12.283], [9.304, 4.603, 10.828], [4.683, 7.5, 6.876], [5.706, 1.906, 6.269], [0.191, 9.733, 6.883], [2.17, 0.05, 5.524], [8.631, 1.666, 6.476], [7.424, 6.9, 10.924], [4.322, 7.217, 10.751], [9.533, 9.768, 8.026], [6.685, 7.776, 16.914], [4.379, 6.017, 6.263], [10.494, 4.14, 11.856], [1.183, 1.844, 7.102], [1.222, 1.393, 10.699], [8.028, 3.657, 11.257], [7.171, 0.286, 15.304], [5.341, 3.475, 6.004], [5.475, 9.942, 9.606], [5.95, 7.95, 15.529], [3.704, 10.429, 7.779], [3.813, 7.754, 8.232], [5.331, 9.223, 12.367], [0.813, 3.183, 14.353], [9.352, 4.511, 7.669], [2.787, 3.875, 6.366], [10.176, 3.872, 13.468], [4.206, 8.718, 5.886], [5.891, 2.891, 16.031], [10.156, 10.047, 9.506], [4.388, 7.376, 15.63], [5.324, 4.233, 16.87], [6.677, 0.668, 11.34], [7.197, 1.58, 5.726], [7.427, 8.548, 11.004], [3.209, 4.434, 9.396], [6.457, 6.165, 11.948], [8.646, 0.603, 7.719], [3.884, 4.158, 10.832], [1.56, 3.396, 7.313], [2.054, 3.38, 8.858], [3.197, 7.323, 9.657], [8.898, 6.17, 11.136], [2.019, 9.021, 11.747], [2.788, 1.341, 11.07], [2.056, 8.362, 10.261], [7.62, 7.162, 8.025], [9.89, 1.242, 5.483], [4.726, 0.668, 8.809], [6.196, 9.631, 11.061], [3.382, 2.254, 12.343], [8.622, 8.436, 8.022], [10.47, 0.327, 10.881], [7.022, 6.625, 9.399], [3.846, 1.526, 9.873], [8.897, 2.771, 13.567], [9.582, 4.357, 9.266], [0.354, 4.46, 7.034], [0.529, 9.721, 11.987], [4.675, 0.869, 5.549], [4.265, 4.461, 6.718], [9.219, 1.086, 11.523], [3.661, 10.243, 6.154], [2.472, 5.874, 9.423], [8.454, 5.859, 7.44], [2.438, 8.198, 13.036], [5.608, 1.663, 7.886], [5.894, 3.049, 12.489], [6.298, 7.531, 7.138], [2.638, 4.633, 20.022], [6.766, 1.056, 24.26], [7.586, 9.606, 19.049], [5.328, 1.055, 22.734], [6.408, 1.049, 19.055], [10.584, 4.55, 22.73], [6.44, 9.804, 22.447], [9.211, 4.549, 24.198], [3.914, 6.31, 22.255], [10.578, 1.054, 22.731], [9.485, 1.212, 18.494], [5.326, 8.056, 22.74], [3.912, 9.808, 22.252], [7.913, 9.803, 23.832], [9.172, 2.795, 22.247], [9.176, 10.038, 20.145], [7.916, 6.302, 23.832], [7.917, 2.8, 23.83], [7.8, 1.213, 20.473], [2.506, 8.062, 20.165], [3.955, 8.06, 24.212], [9.106, 2.797, 19.951], [10.464, 4.493, 20.526], [9.166, 6.305, 22.248], [3.712, 9.806, 20.067], [6.334, 8.107, 18.802], [1.514, 8.055, 24.259], [10.066, 3.742, 18.079], [2.663, 6.305, 23.837], [3.561, 2.73, 20.121], [6.449, 2.803, 22.439], [7.543, 6.514, 19.164], [0.205, 6.514, 18.699], [1.266, 4.669, 18.469], [1.2, 2.802, 22.439], [6.772, 4.551, 24.26], [1.077, 0.87, 18.65], [5.073, 2.698, 18.852], [2.562, 0.967, 20.238], [2.665, 2.802, 23.833], [7.912, 4.428, 20.368], [4.638, 2.293, 15.224], [1.192, 6.304, 22.446], [5.119, 8.0, 20.538], [1.19, 9.806, 22.446], [9.25, 6.175, 20.156], [2.661, 9.806, 23.836], [9.207, 8.055, 24.202], [2.358, 4.646, 16.651], [3.71, 6.38, 20.152], [3.956, 1.055, 24.208], [3.922, 2.801, 22.251], [6.398, 4.531, 19.072], [6.441, 6.305, 22.449], [1.52, 4.552, 24.259], [10.577, 8.055, 22.732], [5.332, 4.552, 22.735], [10.562, 9.452, 18.763], [6.904, 1.033, 13.896], [9.772, 8.067, 20.68], [9.163, 9.805, 22.245], [5.116, 4.639, 20.61], [2.118, 2.676, 18.457], [6.767, 8.054, 24.262], [10.498, 1.133, 20.606], [8.732, 0.066, 15.552], [1.514, 1.058, 24.261], [5.077, 0.958, 20.623], [3.966, 5.786, 16.803], [2.685, 6.562, 18.201], [3.96, 4.553, 24.204], [9.206, 1.049, 24.205], [5.13, 9.858, 18.603], [5.055, 6.201, 18.527], [0.715, 9.864, 15.018], [7.667, 2.017, 12.236], [6.011, 9.593, 15.226], [6.622, 1.34, 16.561], [7.518, 2.872, 18.431], [4.495, 0.457, 13.599], [0.763, 1.088, 16.587], [3.021, 10.365, 11.715], [9.1, 2.335, 16.554], [2.36, 2.472, 15.718], [9.501, 5.198, 14.068], [7.36, 5.044, 13.706], [7.239, 3.537, 15.462], [4.469, 7.014, 12.882], [1.374, 8.141, 18.286], [2.474, 9.814, 18.313], [6.539, 7.061, 14.357], [2.553, 0.413, 14.637], [1.188, 8.248, 16.468], [4.182, 4.76, 13.411]]}, "notes_on_the_results": {"known_limit": "Where our DFT code holds a lanthanide's 4f shell in the core, it uses pslibrary's PAW files with an added f projector. That projector was set by agreement with VASP, so a repeat in VASP isn't wholly independent. "}, "run_times": ["melt and quench of 2 cells with the learned potential PET-MAD, 64 runs (166 atoms): 3,091 to 5,809 s each on 4 vCPUs (AMD EPYC, Intel Xeon).", "r²SCAN relaxation in our DFT code, 128 runs (166 atoms): 147 to 1,119 s each on 16 vCPUs (AMD EPYC, Intel Xeon).", "HSE06 single point in our DFT code, 4 runs (166 atoms): 480 to 665 s each on 16 vCPUs (AMD EPYC)."]}